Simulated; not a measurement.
{"formula": "La3Ga5NbO14", "space_group": "C2", "property": "electronic permittivity and Born charges", "method": {"name": "HSE06 perturbation theory, with the ions held, on the structure from r²SCAN, in its magnetic order", "program": "dft", "known_error": "In our tests of HSE06 on 15 magnetic insulators, beside four in which it gave no value or didn't finish, the electronic permittivity was typically 6% from the measured one, and no crystal's mean error was much over 10%, except in two compounds of Eu, whose values were 20 and 51% too high, but no tested crystal had a moment on a 4d or 5d metal."}, "notes": ["The indices and the reflectance, at normal incidence, hold well below the gap and above the vibrations, and the polarisability is by Clausius and Mossotti's relation. A single permittivity is a mean over directions, and the single index and the reflectance follow from the mean electronic permittivity. The principal indices are listed lowest first, and the birefringence is their spread.", "Tensors have x along a and y in the plane of a and b, and a Born tensor is that of the atom at its site's listed position, with a row for each direction of the field. An element's sites are numbered in the structure's order.", "The structure's stability wasn't tested in HSE06.", "The remaining notes are on the crystal's structure and ground state.", "r²SCAN can choose the wrong magnetic order, or give one to a crystal that really has none."], "caution": "Some of these results are doubtful; see the notes after them.", "values": {"electronic_permittivity": 3.82, "refractive_index": 1.95, "principal_refractive_indices": [1.931, 1.935, 1.995], "birefringence": 0.064, "reflectance_below_the_gap": 0.104, "electronic_polarisability_Å3_per_formula_unit": 35.3, "electronic_permittivity_tensor": [[3.73, 0, -0.02], [0, 3.74, 0], [-0.02, 0, 3.98]], "born_charges_e": [{"site": "La1", "mean": 4.15, "tensor": [[3.94, 0, 0.16], [0, 4.82, 0], [0.17, 0, 3.7]]}, {"site": "La2", "mean": 4.13, "tensor": [[4.45, -0.34, -0.1], [-0.29, 4.27, -0.13], [0, -0.11, 3.67]]}, {"site": "Ga1", "mean": 3.0, "tensor": [[2.57, 0, -0.11], [0, 3.24, 0], [0.08, 0, 3.2]]}, {"site": "Ga2", "mean": 3.12, "tensor": [[2.99, 0.38, 0.14], [0.32, 2.81, -0.33], [-0.08, 0.01, 3.58]]}, {"site": "Ga3", "mean": 2.7, "tensor": [[2.59, -0.07, -0.01], [0.08, 2.56, 0.04], [-0.04, -0.01, 2.94]]}, {"site": "Nb", "mean": 4.45, "tensor": [[4.86, 0, 0.49], [0, 3.23, 0], [0.78, 0, 5.27]]}, {"site": "O1", "mean": -2.21, "tensor": [[-1.83, -0.09, 0.59], [-0.17, -2.48, 0.26], [0.45, 0.13, -2.32]]}, {"site": "O2", "mean": -2.21, "tensor": [[-2.16, 0.31, -0.15], [0.21, -2.33, -0.41], [-0.12, -0.39, -2.14]]}, {"site": "O3", "mean": -2.25, "tensor": [[-2.25, 0.22, -0.24], [0.35, -2.07, -0.63], [-0.29, -0.43, -2.44]]}, {"site": "O4", "mean": -2.45, "tensor": [[-2.77, 0.32, -0.63], [0.41, -1.77, -0.31], [-0.66, -0.42, -2.82]]}, {"site": "O5", "mean": -2.21, "tensor": [[-2.1, -0.18, 0.39], [-0.2, -2.4, 0.1], [0.36, 0.1, -2.12]]}, {"site": "O6", "mean": -2.22, "tensor": [[-2.1, 0.03, -0.02], [-0.15, -2.24, -0.04], [-0.03, -0.01, -2.32]]}, {"site": "O7", "mean": -2.2, "tensor": [[-2.51, 0.02, -0.24], [0.11, -2.0, -0.26], [-0.09, -0.29, -2.1]]}]}, "structure": {"cell": {"a": 14.369, "b": 8.181, "c": 5.2, "beta": 90.91}, "sites": [["La", "2a", 0, 0, 0], ["La", "4c", 0.2134, 0.3644, 0.9863], ["Ga", "2b", 0, 0.3339, 0.5], ["Ga", "4c", 0.1237, 0.6884, 0.5052], ["Ga", "4c", 0.1636, 0.0756, 0.4686], ["Nb", "2a", 0, 0.5877, 0], ["O", "4c", 0.0434, 0.7634, 0.7536], ["O", "4c", 0.0704, 0.1931, 0.3007], ["O", "4c", 0.0766, 0.4423, 0.7298], ["O", "4c", 0.1128, 0.5493, 0.2205], ["O", "4c", 0.1544, 0.8751, 0.3071], ["O", "4c", 0.1662, 0.0811, 0.8163], ["O", "4c", 0.2332, 0.6593, 0.6954]], "relaxed_in": "r²SCAN", "starting_structure": "a calculated one from the Materials Project"}, "ground_state": {"method": "r²SCAN", "program": "dft", "energy_above_hull_meV_per_atom": 44, "magnetic_order": "ferromagnetic", "kind_of_order_is_decided_in_this_method": false}, "notes_on_the_results": {"notes": ["Where the gap without exact exchange is narrow or closed, as it is here, HSE06's electronic permittivity can be far off.", "The remaining notes are on the crystal's structure and ground state.", "In a separate calculation of its elastic constants at 0 K, a strain lowered the structure's energy, so it came out mechanically unstable. These values are for it undistorted.", "The crystal's relaxation began in space group P321 with 23 atoms in the primitive cell, and didn't keep that symmetry.", "The magnetic order is undecided, since the lowest states are too close to rank with confidence.", "The gap depends on the order: in r²SCAN and on the same k-points, another state, with opposed spins and no net moment, has a gap that is 0.08 eV wider.", "Without a U, the gap in r²SCAN of a compound with moments on an open d shell can be several times too narrow."]}, "run_times": {"this_property": ["HSE06 single point (23 atoms, 24 k-points, spin-polarised): 1.8 min on 16 vCPUs (Intel Xeon).", "HSE06 DFPT permittivity and Born charges with their ground state (23 atoms, 24 k-points, further k-points of its own for the field's response, spin-polarised): 30 min on 32 vCPUs (Intel Xeon).", "Together these used 16 vCPU-hours."]}}